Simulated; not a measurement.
{"formula": "Rb3Nb(O2)4", "space_group": "I-42m", "property": "piezoelectric response", "method": {"name": "r²SCAN, from the Berry phases and stresses of strained cells, the Born charges and the vibrations at Γ, at 0 K", "program": "dft", "known_error": "In our tests of r²SCAN on three crystals like wurtzite, d₃₃ was 2 to 20% from the measured one, and a soft crystal's coefficients, or those whose electrons' and atoms' parts largely cancel, can be much further off."}, "notes": ["The coefficients are the independent ones of one domain, in Voigt's notation, with x along a and y in the plane of a and b. e is for a held strain, and d for a free crystal. Both change sign in the inverted crystal.", "The remaining notes are on the crystal's structure and ground state.", "In a wide-gap oxide of Ti, V, Nb, Ta, Mo or W, the gap in r²SCAN is typically 0 to 15% below the measured edge of absorption, by our tests."], "caution": "Some of these results are doubtful; see the notes after them.", "structure": {"cell": {"a": 7.1, "c": 7.961}, "sites": [["Rb", "2a", 0, 0, 0], ["Rb", "4d", 0, 0.5, 0.25], ["Nb", "2b", 0, 0, 0.5], ["O", "8i", 0.1353, 0.1353, 0.3149], ["O", "8i", 0.2045, 0.2045, 0.4795]], "relaxed_in": "r²SCAN", "starting_structure": "a calculated one from the Materials Project"}, "values": {"largest_longitudinal_e_C_per_m2": 0.22, "largest_longitudinal_d_pC_per_N": 8.8, "largest_shear_d_pC_per_N": 28.1, "size_of_hydrostatic_d_pC_per_N": 0.0, "largest_longitudinal_g_mV_m_per_N": 120, "largest_thickness_coupling_k2_percent": 1.4, "largest_shear_thickness_coupling_k2_percent": null, "largest_clamped_film_e31f_C_per_m2": 0.47, "largest_harvesting_figure_GPa": 2.4, "e_C_per_m2": {"e14": -0.1, "e36": -0.37}, "d_pC_per_N": {"d14": -8.8, "d36": -28.1}, "elastic_constants_GPa": {"C11": 77.3, "C12": 25.4, "C13": 16.0, "C33": 49.2, "C44": 10.9, "C66": 13.1}}, "ground_state": {"method": "r²SCAN", "program": "dft", "energy_above_hull_meV_per_atom": 79, "magnetic_order": "none"}, "notes_on_the_results": {"notes": ["The longitudinal e is largest in size along (x, y, z) = (0.58, 0.58, 0.58), at −0.22 C/m². Of that, +0.17 comes from the electrons with the atoms held, and −0.39 from the atoms' shifts, to which the vibration at 533 cm⁻¹ (72% O and 28% Nb, by kinetic energy) gives −0.21.", "A plate's most nearly longitudinal thickness vibration has a coupling k² of up to 1.4%, with the plate's normal along (x, y, z) = (0.56, 0.56, 0.62). Along it, the static permittivity with the cell held is 8.4, and the stiffness against stretching is 50 GPa. A shear thickness vibration's k² is too unsure to count as a result, since a small error in the forces would change it by more than a quarter.", "In a film that its substrate holds in the plane, the transverse coefficient e₃₁,f, which is the charge on its faces for a stretch in the plane, is up to 0.47 C/m² in size, with the film's normal along (x, y, z) = (0.35, 0.35, 0.87). With that normal, e₃₁,f is +0.47 C/m² for a stretch along (x, y, z) = (0.71, −0.71, 0.00), against −0.07 for one across that. Of the +0.47, −0.24 comes from the electrons with the atoms held, and +0.71 from the atoms' shifts, to which the vibration at 42 cm⁻¹ (74% Rb and 16% O, by kinetic energy) gives +0.43. The harvesting figure e₃₁,f²/ε is up to 2.4 GPa, with the normal along (x, y, z) = (0.40, 0.40, 0.82), where e₃₁,f is 0.46 C/m² in size and the film's relative permittivity is 10.1.", "In size, the largest longitudinal d is 8.8 pC/N, along (x, y, z) = (0.58, 0.58, 0.58). The largest voltage coefficient g of a plate with electrodes on its faces, which is d over the free crystal's permittivity, both along its normal, is 120 mV m/N, along (x, y, z) = (0.62, 0.62, 0.49). The largest shear coefficient of any cut is 28.1 pC/N in size, with the field along c, and the shear in the plane normal to the field. The crystal isn't polar, so an equal pressure on all sides gives no polarisation.", "Those oversensitive figures came out as follows: the shear k² 5.4%."]}, "run_times": {"this_property": ["r²SCAN DFPT Γ-point phonons, permittivity and Born charges with their ground state (12 atoms, 75 k-points, further k-points of its own for the field's response): 20 s on 16 vCPUs (AMD EPYC).", "r²SCAN single point with Berry-phase polarisation, 5 runs (12 atoms, 4×4×4 k-mesh): 6 to 8 s each on 4 vCPUs, summing to 36 s.", "Together these used 7.7 vCPU-minutes."]}}